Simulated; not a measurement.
{"formula": "NbO2", "space_group": "I4_1/a", "property": "the elastic constants, and the bulk, shear and Young's moduli", "method": {"name": "small strains, starting from the crystal as relaxed in r²SCAN+rVV10", "program": "our DFT code", "run_in": "r²SCAN+rVV10", "as_run": ["Our DFT code strained the relaxed crystal, in r²SCAN+rVV10."], "in_general": "The cell is strained slightly along each independent direction, its atoms are relaxed, and the elastic constants are read from the stresses, in the ground state's own method and magnetic order. The moduli are Hill's means for a dense polycrystal at 0 K. They say how a perfect crystal gives at first, and nothing of when it yields or breaks. Our DFT code, VASP or ABINIT gives the forces and stresses, and our own scripts fit the constants to them. Outside our DFT code they also relax the atoms, and they correct VASP's stress for its cutoff."}, "notes": ["Our DFT code strained the relaxed crystal, in r²SCAN+rVV10."], "structure": {"origin_choice": 2, "cell": {"a": 13.692, "c": 5.984}, "sites": [["Nb", "16f", 0.1138, 0.1242, 0.4736], ["Nb", "16f", 0.1252, 0.3843, 0.2209], ["O", "16f", 0.0126, 0.3741, -0.0108], ["O", "16f", 0.0263, 0.3758, 0.5037], ["O", "16f", 0.125, 0.024, 0.7484], ["O", "16f", 0.1251, 0.0126, 0.2572]], "relaxed_in": "r²SCAN+rVV10", "starting_structure": "a measured one from the Crystallography Open Database"}, "values": {"bulk_modulus_in_GPa": 243, "shear_modulus_in_GPa": 91, "Young's_modulus_in_GPa": 242}, "notes_on_the_results": {"notes": ["Elastic constants in GPa (atoms relaxed under strains of about 1%, x along a and y in the plane of a and b): C₁₁ = 409, C₁₂ = 123, C₁₃ = 182, C₃₃ = 401, C₄₄ = 91.0, C₆₆ = 51.7, C₁₆ = −0.4.", "A polycrystal, by Hill's mean: bulk modulus 243 GPa, shear modulus 90.6 GPa, Young's modulus 242 GPa, Poisson's ratio 0.33."]}, "run_times": {"this_calculation": ["Our DFT code, r²SCAN+rVV10 relaxation in a fixed cell for the elastic constants, 5 runs (48 atoms, 160 k-points): from 69 s (2 steps) to 13 min (9 steps) on 16 vCPUs, summing to 35 min.", "Our DFT code, r²SCAN+rVV10 single point for the elastic constants (48 atoms, 160 k-points): 29 s on 16 vCPUs (AMD EPYC).", "Together these used 9.4 vCPU-hours."]}}